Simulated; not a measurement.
{"formula": "Sc3GaAl3", "space_group": "Imm2", "property": "magnetic ground state among collinear orders", "method": {"name": "r²SCAN", "program": "dft", "known_error": "On metals with no moment on V to Ni or in an f shell in our tests, it told rightly whether a magnet has a net moment or is an antiferromagnet in 4 of 7, gave moments to 7 of 18 that have no magnetic order, and made weak magnets' moments several times too large. Its competing phases and elements may have used any of our builds. Put on one zero, their energies agreed within 0.13 meV per atom in nine of ten, but about one magnetic run in fifty ended in another state."}, "notes": ["The moments are spins alone, and a site's is that within a sphere whose radius is about 0.4 of its atom's shortest bond.", "A label such as Sc1 counts that element's sites, in the structure's order.", "The polarisation is averaged over about 0.1 eV.", "r²SCAN can give a metal moments that are too large, or that the real one lacks, and can choose the wrong order."], "caution": "Some of these results are doubtful; see the notes after them.", "values": {"magnetic_order": "ferromagnetic", "kind_of_order_is_decided_in_this_method": false, "net_moment_μB_per_formula_unit": 0.99, "magnetisation_T": 0.086, "site_moments_μB": {"Sc1": 0.26, "Sc2": 0.25}, "spin_polarisation_at_fermi_level_percent": 23, "list_of_orders": [{"order": "parallel spins", "energy_meV_per_magnetic_atom": 0}, {"order": "spins opposed in none of the Sc2–Sc2 pairs at 4.34 Å and all of the Sc1–Sc2 pairs at 7.40 Å", "energy_meV_per_magnetic_atom": 2.0}, {"order": "spins opposed in all of the Sc2–Sc2 pairs at 4.34 Å (0.2 μB on only half of the Sc)", "energy_meV_per_magnetic_atom": 26}]}, "structure": {"cell": {"a": 3.295, "b": 4.341, "c": 18.678}, "sites": [["Sc", "2a", 0, 0, 0], ["Sc", "2a", 0, 0, 0.396], ["Sc", "2b", 0, 0.5, 0.1966], ["Ga", "2b", 0, 0.5, 0.63], ["Al", "2a", 0, 0, 0.5556], ["Al", "2a", 0, 0, 0.8395], ["Al", "2b", 0, 0.5, 0.7642]], "relaxed_in": "r²SCAN", "starting_structure": "a calculated one from the Alexandria database"}, "ground_state": {"method": "r²SCAN", "program": "dft", "energy_above_hull_meV_per_atom": 65}, "notes_on_the_results": {"notes": ["By their coarse meshes of k-points, the list's energies can be several meV off.", "The magnetic order is undecided, since the lowest states are too close to rank with confidence. One of them has opposed spins and no net moment, and the values are for another.", "This is the lowest state found from 12 collinear starts. The list's distances and energies, per magnetic atom, are from rougher runs with fewer k-points, on the structure relaxed from parallel spins. With the full k-points, and relaxed only where that promised a gain, the best other state lies 1.4 meV per magnetic atom higher. The list leaves out the state without moments, which lies at +29. The atoms that count as magnetic here are 2/3 of the Sc."]}}